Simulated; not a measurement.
{"fragment": "CH2CHC", "formula": "C3H3", "face": "TaSi₂(10-12)", "about": "Part of a network of reactions for the thermal atomic layer deposition of TaSi2 on itself. The slab was cut from the crystal at rev-vdW-DF2's lattice (a = 4.800, c = 6.586 Å), and is 7.6 Å thick, with its lowest 52% of atoms held and Si outermost. In rev-vdW-DF2 it had the lowest surface energy of 24 endings of 6 low-index faces that aren't polar, each in its smallest cell, at chemical potentials midway between those of the film's equilibria with its two neighbouring solids. In rev-vdW-DF2's tests of this slab with Cl, CO and an adatom, a finer k-mesh than the energies' moved an energy of adsorption by up to 0.009 eV (0.6%), a wider cell (where the site was the same) by 0.01 eV (0.7%), and more held layers by 0.06 eV (3.8%), where the percentages are of those energies' mean size.", "method": "Plane-wave PAW DFT. rev-vdW-DF2 made the structures and vibrations, from starts that learned potentials proposed, and r²SCAN+rVV10, optB88-vdW and RPBE are single points on those structures. optB88-vdW is close kin to rev-vdW-DF2, so their agreement shows little, and RPBE has no dispersion, so it binds large fragments too weakly. A star marks what is adsorbed. Each fragment is alone in its cell on a clean face, where a film that grows is crowded and rough. Energies are electronic, with no zero-point energy unless they say so. The slab is Ta27Si60, with its lowest 45 atoms held, in a cell of 1.53 nm² by 22.5 Å, with a dipole correction. Its k-mesh is 2×2 shifted for structures and 3×3 shifted for energies, which are extrapolated from a Gaussian smearing of 0.2 eV. Each energy had a search for lower electronic states. rev-vdW-DF2's also tested for a magnet, and the other methods have spin only where it found one. Free molecules and solids were relaxed in rev-vdW-DF2 too, in cells and meshes of their own, and each method has one cutoff for them and the slab. Atoms count as bonded within 1.22 times the sum of their covalent radii plus 0.1 Å, and hollows of different stacking aren't told apart. Wavenumbers are with the slab held still, so by the reduced mass the stretch of a bond to one of its atoms is too low, by up to about half where that atom is much the lighter.", "search": "The learned potential PET-MAD relaxed 112 starts, which were made by docking it at random sites. It then tried 64 changes to the lowest. Another learned potential relaxed 144 more starts. DFT relaxed 6 of the proposed structures. Its state came from none of those searches' starts, but from a second search or a saddle's descent.", "known_errors": ["Against 9 binding energies of H, O and small molecules on Ru, Rh and Ir, derived from measurements, the mean absolute error was 0.33 eV (29% of the mean size) in rev-vdW-DF2, 0.49 (43%) in r²SCAN+rVV10, 0.33 (29%) in optB88-vdW and 0.29 (25%) in RPBE. In rev-vdW-DF2, all of them were too strong. RPBE's error is mostly that of NH₃ and two alkanes, which it binds too weakly or not at all. In rev-vdW-DF2, 7 differences between them of over 0.2 eV (0.61 on average) were 25% off, and 100% had the right sign. So rev-vdW-DF2 missed our pass mark (0.2 eV and 25%, with differences under 50% off and 85% right in sign). Trends between faces are barely tested. No measured case had a halogen, a precursor or a large ligand, or was on Mo or a compound.", "A random 75 early fragments were searched again, about three times as hard and from another seed. In rev-vdW-DF2 that found a state over 0.1 eV lower (3% of a mean formation energy) in 6 of them, by at most 0.8 eV. The larger ones among them had had about 50 to 65 starts on PET-MAD, where later ones have 112."], "first_starts_that_became_something_else_on_PET-MAD": {"cyclo[CCH2CH]*": 2}, "formation_energy_eV": {"reaction": "3 CH4(g) → CH2CHC* + 4.5 H2(g)", "rev-vdW-DF2": 2.57, "r²SCAN+rVV10": 2.89, "optB88-vdW": 2.58, "RPBE": 3.73, "range": "1.16 eV, 39% of their mean size (0.32 eV without RPBE)", "signs": "agree"}, "in_rev-vdW-DF2": {"bonded": "C to 1 Si and 2 Ta; C to 1 Ta; C to 1 Si and 1 Ta", "bonds_to_the_slab_Å": {"C1–Si(s)": [1.87], "C1–Ta(s)": [2.2, 2.32], "C2–Ta(s)": [2.31], "C4–Si(s)": [2.06], "C4–Ta(s)": [2.58]}, "own_bonds_Å": {"C1–C2": 1.4, "C2–H3": 1.09, "C2–C4": 1.5, "C4–H5": 1.1, "C4–H6": 1.11}, "bader_charge_e": -1.84, "bader_charges_e": {"C1": -1.24, "C2": -0.16, "H3": 0.05, "C4": -0.59, "H5": 0.05, "H6": 0.06}, "work_function_eV": {"clean": 4.94, "with_it": 4.62}, "d_band_centre_of_the_bonded_atoms_when_clean_eV": 0.59, "largest_move_of_a_slab_atom_Å": 0.87, "wavenumbers_cm-1": "182 285 324 340 423 437 607 724 774 946 1021 1116 1231 1330 1368 2818 3006 3027", "poses_and_their_eV_above_it_on_the_structures_mesh": [["C to 1 Si and 2 Ta; C to 1 Ta; C to 1 Si and 1 Ta", 0.0], ["C to 2 Si and 1 Ta; C to 1 Si", 0.06], ["C to 2 Si and 1 Ta; C to 1 Ta; C to 1 Si and 1 Ta; H to 1 Ta", 0.22], ["C to 1 Si and 2 Ta; C to 1 Ta; C to 1 Si and 1 Ta", 0.37], ["C to 1 Si and 2 Ta; C to 1 Ta; C to 1 Si", 0.42], ["C to 1 Si and 2 Ta; C to 1 Ta; C to 1 Si", 0.44]], "structure_Å": "C1 0.00 0.00 0.08; C2 1.08 0.10 0.97; H3 1.28 -0.66 1.74; C4 1.92 1.34 1.02; H5 2.69 1.27 1.79; H6 1.23 2.19 1.20; Ta(s) -1.04 1.05 -1.54; Ta(s) 1.95 -0.04 -1.17; Si(s) -1.26 -1.36 -0.11; Si(s) 2.82 2.44 -0.47"}, "notes_on_the_results": {"doubts": ["It moves an atom of the slab by 0.87 Å, so it doesn't simply lie on the face as that was cut."]}, "run_times": ["a search for a fragment's poses with the learned potential PET-MAD (93 atoms): 820 s on 16 vCPUs (Intel Xeon).", "relaxations with a learned potential, and not DFT (93 atoms): 18 s on one shared H100.", "rev-vdW-DF2 relaxation of a slab, 7 runs (87 to 93 atoms): 36 to 239 s each on 16 vCPUs (AMD EPYC, Intel Xeon).", "rev-vdW-DF2 single point on a slab, with a search for lower electronic states, 4 runs (87 to 93 atoms): 24 to 495 s each on 16 vCPUs (AMD EPYC, Intel Xeon).", "r²SCAN+rVV10 single point on a slab, with a search for lower electronic states, 2 runs (87 to 93 atoms): 109 to 456 s each on 16 vCPUs (AMD EPYC, Intel Xeon).", "optB88-vdW single point on a slab, with a search for lower electronic states, 2 runs (87 to 93 atoms): 45 to 92 s each on 16 vCPUs (AMD EPYC, Intel Xeon).", "RPBE single point on a slab, with a search for lower electronic states, 2 runs (87 to 93 atoms): 39 to 84 s each on 16 vCPUs (AMD EPYC, Intel Xeon).", "rev-vdW-DF2 force constants of an adsorbate by finite differences in the DFT code (93 atoms): 1,668 s on 16 vCPUs (Intel Xeon)."]}